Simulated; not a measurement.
{"formula": "YMg4Pd5", "space_group": "P4/mmm", "property": "orbital make-up of the electronic states", "method": {"name": "r²SCAN, with Löwdin's projections of the states", "program": "our DFT code", "known_error": "In our tests on 61 crystals, our DFT code and VASP agreed within 0.05 eV on a centre and 1 point on a share nine times in ten, but another choice of orbitals often changes a share by 10 to 60% of itself, and typically moves a centre by 0.1 eV, or by 0.3 for an early metal's d and 0.7 for a metal's p."}, "notes": ["Our DFT code projects the states on free atoms' orbitals, made orthogonal by Löwdin's method, and our own script averages over energy, so counts and shares are approximate.", "A shell's centre is the mean energy of the middle 80% of its filled states, over all its element's atoms, and its marks are the means around their 10% and 90% points. Its count includes its share of the bonds, so a formally empty shell has one too.", "Energies are from the Fermi level, and states are counted down to −12 eV, or −17 for Y 4d. A shell may have gaps between its marks, so its centre is a mean and needn't be a level. Weight in a distant band can pull a mark far out, and the centre too.", "Densities of states are of both spins, and are converged to about 5%, except beside narrow peaks and in dips. Those at the Fermi level are averaged over about 0.1 eV, so beside a steep edge they take in its tail.", "The d shell of Y is wide enough to take in part of the neighbours' states, so its weight in the filled states and at the Fermi level can be too high."], "caution": "Some of these results are doubtful; see the notes after them.", "structure": {"cell": {"a": 3.225, "c": 16.216}, "sites": [["Y", "1a", 0, 0, 0], ["Mg", "2g", 0, 0, 0.2144], ["Mg", "2g", 0, 0, 0.4049], ["Pd", "1d", 0.5, 0.5, 0.5], ["Pd", "2h", 0.5, 0.5, 0.119], ["Pd", "2h", 0.5, 0.5, 0.3101]], "relaxed_in": "r²SCAN", "starting_structure": "a calculated one from the Alexandria database"}, "values": {"filled_shells": {"Y 4d": {"electrons_per_atom": 2.1, "centre_eV": -2.4, "lower_mark_eV": -4.4, "upper_mark_eV": -0.3}, "Pd 4d": {"electrons_per_atom": 9.6, "centre_eV": -3.16, "lower_mark_eV": -4.3, "upper_mark_eV": -2.1}}, "states_at_the_fermi_level_per_eV_per_atom": 0.41, "mean_states_per_eV_per_atom_in_ranges_from_the_fermi_level": {"−1.5 to 0 eV": 0.32, "−0.3 to 0 eV": 0.42, "0 to 0.3 eV": 0.35, "0 to 1.5 eV": 0.41}, "shares_at_the_fermi_level_percent": {"Pd 4d": 21, "Y 4d": 18, "the rest": 60}, "states_at_the_fermi_level_per_eV_per_atom_of_its_element": {"Y 4d": 0.74, "Pd 4d": 0.18}}, "ground_state": {"method": "r²SCAN", "program": "our DFT code", "energy_above_hull_meV_per_atom": 31, "magnetic_order": "none"}, "notes_on_the_results": {"notes": ["Within 1.5 eV of the Fermi level the density of states, per eV and atom and averaged over about 0.1 eV, is highest (0.48) at +1.35 eV. Within 1.5 eV of the Fermi level it is lowest (0.23) at −1.10 eV.", "The rest of the states lies in shells that aren't named, such as most elements' outer s, or in no orbital, as between the atoms. At the Fermi level it is so large that the named shells are a poor description. Most metals' empty p shells aren't projected on, so their neighbours' counts and shares take in part of that weight."]}, "run_times": {"this_property": ["Our DFT code, r²SCAN single point with density of states (10 atoms, 363 k-points, 1,600-point k-mesh for the density of states): 14 s on 16 vCPUs (AMD EPYC)."]}}